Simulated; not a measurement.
{"formula": "B6P", "space_group": "R-3m", "property": "relaxed structure and ground state", "method": {"name": "optB88-vdW", "program": "VASP 6.6.1", "in_general": "The crystal is relaxed with density functional theory in VASP, a plane-wave PAW code, using optB88-vdW, a nonlocal van der Waals functional, with spin. DFT starts from a learned potential's guess (PET-MAD or PET-OMat) where that lies near the starting structure, and from the starting structure too where the guess goes far. A few collinear magnetic orders are tried wherever a moment survives, and the relaxation keeps the starting symmetry unless such an order lowers it. All this is at 0 K, for perfectly ordered crystals, without zero-point energy, spin–orbit coupling or a Hubbard U. VASP gives the energies, forces and stresses, and our own optimiser moves the atoms and the cell, with the stress corrected for the finite cutoff."}, "structure": {"cell": {"a": 5.995, "c": 11.851}, "sites": [["B", "18h", 0.1048, 0.8952, 0.3824], ["B", "18h", 0.1554, 0.8446, 0.5285], ["P", "6c", 0, 0, 0.0953]], "relaxed_in": "optB88-vdW", "starting_structure": "a calculated one from the Materials Project", "before_relaxation": {"space_group": "R-3m", "cell": {"a": 5.979, "c": 11.828}, "sites": [["B", "18h", 0.1046, 0.8954, 0.3826], ["B", "18h", 0.1556, 0.8444, 0.5285], ["P", "6c", 0, 0, 0.0947]]}}, "values": {"volume_Å3_per_atom": 8.78, "density_g_per_cm3": 2.59, "formation_energy_eV_per_atom": -0.306, "band_gap_eV": 2.46, "least_direct_gap_eV": 2.6, "magnetic_order": "none"}, "notes_on_the_results": {"notes": ["Relaxed B₆P: space group R-3m, 14 atoms in the primitive cell, 8.78 Å³ per atom, 2.59 g/cm³", "Neighbours: B1 has 6 B at 1.73 to 1.88 Å. B2 has 5 B (2 at 1.75, 2 at 1.77 and 1 at 1.81 Å) and 1 P at 1.92 Å. P has 3 B at 1.92 Å and 1 P at 2.26 Å.", "Formation energy: −0.306 eV per atom, from α-rhombohedral B (space group R-3m) and black P (space group Cmce; measured enthalpies usually start from red P or else from white P, which lies higher).", "Magnetism: no moments survive from a start with parallel spins.", "Band gap (optB88-vdW): 2.46 eV, indirect, from the zone-boundary point k = (0, 0, 1.5) to the zone-boundary point k = (0.5, 0, 0.5). The least direct gap is 2.60 eV, at the zone-boundary point k = (0.5, 0, 0.5). Here k is in the reciprocal axes of the conventional cell."]}, "run_times": {"this_calculation": ["VASP, optB88-vdW single point, 2 runs (14 atoms): 26 s (50 k-points, spin-polarised, light settings) and 41 s (175 k-points) on 16 vCPUs (AMD EPYC).", "The learned potential PET-OMat, finite-difference Hessian to precondition DFT's relaxation (14 atoms): 14 s on 4 vCPUs (AMD EPYC).", "VASP, optB88-vdW relaxation (14 atoms, 50 k-points, 3 steps): 2.0 min on 16 vCPUs (AMD EPYC).", "VASP, optB88-vdW single point with band energies, 2 runs (14 atoms, 80 k-points): 31 s (bands at 25 k-points) and 38 s (bands at 98 k-points) on 16 vCPUs (AMD EPYC).", "Together these used 69 vCPU-minutes."]}}